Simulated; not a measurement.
{"formula": "Ba2CrTaSe6", "space_group": "C2/m", "property": "band gap", "method": {"name": "HSE06, without phonons or spin–orbit coupling, but for the values that name the coupling", "program": "dft", "known_error": "In our tests on 44 magnetic insulators of 3d metals, HSE06 missed the measured gap, mostly an edge of absorption, by 0.7 eV on average, and was usually too wide."}, "notes": ["HSE06's band edges were sought on its k-mesh, at points where the ground state's bands lie at or near their edges, and where its own levels pointed to a narrower gap. So a place that symmetry doesn't fix is usually taken from those bands, and is only rough.", "HSE06 can open a false gap in a magnetic chalcogenide, pnictide or intermetallic compound of V, Cr, Fe, Co or Ni that is really a metal, or make a real gap far too wide: in one of our tests three times the measured one.", "That is with the moments along c, and is only an estimate, since a magnet's band edges may be other states in the two methods.", "Coordinates of k are in the reciprocal axes of the conventional cell.", "The remaining notes are on the crystal's structure and ground state.", "r²SCAN+rVV10 can choose the wrong magnetic order, or give one to a crystal that really has none."], "caution": "The crystal's structure or ground state is in some doubt; see the notes after the results.", "structure": {"cell": {"a": 12.299, "b": 7.062, "c": 13.034, "beta": 113.48}, "sites": [["Ba", "4i", 0.1271, 0, 0.3665], ["Ba", "4i", 0.2845, 0, 0.877], ["Cr", "4i", 0.4292, 0, 0.2467], ["Ta", "2a", 0, 0, 0], ["Ta", "2d", 0, 0.5, 0.5], ["Se", "4i", 0.2257, 0, 0.0927], ["Se", "4i", 0.3613, 0, 0.6046], ["Se", "8j", 0.0054, 0.2521, 0.8612], ["Se", "8j", 0.1244, 0.2524, 0.6429]], "relaxed_in": "r²SCAN+rVV10", "starting_structure": "a calculated one from the Alexandria database"}, "values": {"band_gap_eV": 1.14, "gap_type": "indirect", "valence_top_at": "near k = (0.06, 0, 0.28)", "conduction_bottom_at": "Γ", "least_direct_gap_eV": 1.18, "least_direct_gap_at": "Γ", "band_gap_with_spin_orbit_eV": 1.01}, "ground_state": {"method": "r²SCAN+rVV10", "program": "dft", "energy_above_hull_meV_per_atom": 34, "band_gap_eV": 0.79, "band_gap_with_spin_orbit_eV": 0.66, "magnetic_order": "antiferromagnetic"}, "notes_on_the_results": {"notes": ["At their nearest, the two edges' k-points lie 0.16 Å⁻¹ apart.", "The gap with spin–orbit coupling is HSE06's, less the 0.13 eV that the coupling takes from the gap in r²SCAN+rVV10 on this structure.", "The remaining notes are on the crystal's structure and ground state.", "The crystal's relaxation began in space group R-3m with 20 atoms in the primitive cell, and didn't keep that symmetry.", "The ground state's band edges weren't searched for again with spin–orbit coupling, so its gap with that may be too wide."]}, "run_times": {"this_property": ["HSE06 single point with band energies (20 atoms, 15 k-points, bands at 9 k-points, spin-polarised): 3.8 min on 16 vCPUs (Intel Xeon).", "PBEsol+U single point (20 atoms, 9 k-points, spin-polarised): 44 s on 4 vCPUs (Intel Xeon).", "HSE06 single point (20 atoms, 15 k-points, spin-polarised): 1.9 min on 16 vCPUs (Intel Xeon).", "Together these used 94 vCPU-minutes."]}}